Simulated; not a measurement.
{"formula": "LiCaYBr6", "space_group": "P-31c", "property": "point defect", "of": {"defect": "Mg on Y's site"}, "method": {"name": "HSE06 supercell at one k-point, with the atoms held where r²SCAN+rVV10 left them after a search in PBEsol, and corrected for its size", "program": "VASP 6.6.1, with our DFT code for the band gap and the permittivities, and pydefect 0.10.1 for the correction", "known_error": "Only two deep acceptors' levels were checked, which were 0.06 and 0.13 eV deeper than measured; it binds localised holes less deeply than our study in r²SCAN, by up to 2 eV in the widest gaps."}, "notes": ["Charges from +3 to −1 were calculated, in a supercell of 54 atoms whose images lie 12.0 Å apart. There, at one mean-value k-point, away from Γ, VASP relaxed 15 defect structures with PBEsol, and then, with r²SCAN+rVV10, the best at each charge that the defect held. A relaxation stops, often at its first step in the second functional, once it is predicted to gain under 4 meV more in the first or 8 meV in the second, and that gain is counted. One that runs out of steps may have up to 50 meV left. The size correction (after Kumagai and Oba) uses a static permittivity of 8.3 to 8.7 by axis.", "Only the nearest neighbours are listed, so longer bonds may be left out.", "The remaining notes are on the crystal's structure and ground state.", "The gap of a halide in r²SCAN+rVV10 is typically 25 to 35% too narrow, by our tests."], "caution": "Some of these results are doubtful; see the notes after them.", "values": {"host_band_gap_eV": 5.22, "stable_charges": [0, -1], "further_charges_may_be_stable": true, "transition_levels": [{"charges": "0/-1", "above_valence_band_eV": 0.74, "below_conduction_band_eV": 4.48}]}, "structure": {"cell": {"a": 6.932, "c": 12.756}, "sites": [["Li", "2c", "1/3", "2/3", 0.25], ["Ca", "2b", 0, 0, 0], ["Y", "2d", "2/3", "1/3", 0.25], ["Br", "12i", 0.0074, 0.3499, 0.127]], "relaxed_in": "r²SCAN+rVV10", "starting_structure": "a calculated one from the Alexandria database"}, "ground_state": {"method": "r²SCAN+rVV10", "program": "our DFT code", "energy_above_hull_meV_per_atom": 9, "magnetic_order": "none"}, "notes_on_the_results": {"notes": ["VASP then ran HSE06 on two of the defect's structures and on the perfect cell, with the atoms held. Those are the states that were stable in r²SCAN or might become so, and the hybrid hasn't tested any other charge. The valence-band top is the perfect cell's highest level, moved by r²SCAN's step from its k-point to the true top, and the gap of 5.2 eV is HSE06's by our DFT code.", "As the Fermi level rises through the gap, the defect's charge goes from 0 to −1. (0/−1) lies 0.74 eV above the valence-band top and 4.48 eV below the conduction-band bottom. No positive state was found to be stable in the gap (but no starting structure put a second hole into the first one's distortion).", "Counting from the valence-band top, the study from r²SCAN+rVV10's energies, in the same gap, has (0/−1) at 1.48 eV. That study's energy at a charge of 0 isn't plain r²SCAN's, whose self-interaction tends to spread a carrier. The trapped hole's energy is taken from its orbital, as calculated in the same structure without that carrier.", "At a charge of −1, it has 6 Br at 2.69 Å, where Y had 6 Br at 2.79 Å. At a charge of 0, with one unpaired electron and 96% of the atoms' spin on two Br, it has 6 Br at 2.56 to 2.79 Å, where Y had 6 Br at 2.79 Å, and lies 0.3 Å off the site.", "With self-interaction taken out, the study in r²SCAN traps a hole 1.48 eV from the valence-band top, at a charge of 0. Methods can differ by half an eV or more on such a carrier, even on one structure.", "HSE06 often makes so wide a gap too narrow, by a few tenths of an eV or, in the widest, by over 2 eV, so levels may lie further from one edge or both than is given, and one just inside the true gap may be missed."]}, "run_times": {"this_property": ["Our DFT code, r²SCAN single point, 2 runs (18 atoms): 13 s (32 k-points) and 17 s (75 k-points) on 4 vCPUs (Intel Xeon).", "Our DFT code, r²SCAN single point with band energies (18 atoms, 32 k-points, bands at 25 k-points): 7 s on 16 vCPUs (Intel Xeon).", "Our DFT code, r²SCAN single point with band energies, 2 runs (18 atoms): 18 s (48 k-points, bands at 4 k-points) and 19 s (32 k-points, bands at 9 k-points) on 4 vCPUs (Intel Xeon).", "Our DFT code, HSE06 single point (18 atoms, 12 k-points): 29 s on 16 vCPUs (Intel Xeon).", "Our DFT code, r²SCAN DFPT Γ-point phonons, permittivity and Born charges with their ground state (18 atoms, 32 k-points, further k-points of its own for the field's response): 39 s on 16 vCPUs (Intel Xeon).", "pydefect, finite-size charge corrections, 24 runs: 2 to 4 s each on 4 vCPUs, summing to 56 s.", "Its runs, timed or not, include those on the perfect crystal, and the semilocal search for the defect's structures."]}}